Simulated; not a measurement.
{"formula": "Ca6PN2Br3", "space_group": "C2/m", "property": "orbital make-up of the electronic states", "method": {"name": "r²SCAN, with Löwdin's projections of the states", "program": "our DFT code", "known_error": "In our tests on 61 crystals, our DFT code and VASP agreed within 0.05 eV on a centre and 1 point on a share nine times in ten, but another choice of orbitals often changes a share by 10 to 60% of itself, and typically moves a centre by 0.1 eV, or by 0.3 for an early metal's d and 0.7 for a metal's p."}, "notes": ["Our DFT code projects the states on free atoms' orbitals, made orthogonal by Löwdin's method, and our own script averages over energy, so counts and shares are approximate.", "A shell's centre is the mean energy of the middle 80% of its filled states, over all its element's atoms, and its marks are the means around their 10% and 90% points. Its count includes its share of the bonds, so a formally empty shell has one too.", "What a shell has below the lowest energy that is counted, as in the 2s bands of N, O and F, is left out, so its count can be short.", "Energies are from the valence-band top, and states are counted down to −12 eV. A shell may have gaps between its marks, so its centre is a mean and needn't be a level. Weight in a distant band can pull a mark far out, and the centre too.", "The shares of the highest filled and the lowest empty state are means over any states that are degenerate with them. Those within 0.3 eV can differ, since a flatter band nearby can outweigh that state.", "The rest of the states lies in shells that aren't named, such as most elements' outer s, or in no orbital, as between the atoms. Most metals' empty p shells aren't projected on, so their neighbours' counts and shares take in part of that weight.", "The empty d shell of Ca is projected on for the shares, and not for the counts.", "The d shell of Ca is wide enough to take in part of the neighbours' states, so its weight in the filled states can be too high.", "These states are calculated without spin–orbit coupling, which would split Br 4p.", "The remaining notes are on the crystal's structure and ground state.", "The gap in r²SCAN is typically 20 to 30% too narrow, by our tests."], "values": {"filled_shells": {"P 3p": {"electrons_per_atom": 5.0, "centre_eV": -0.55, "lower_mark_eV": -1.4, "upper_mark_eV": -0.1}, "N 2p": {"electrons_per_atom": 4.9, "centre_eV": -0.67, "lower_mark_eV": -1.3, "upper_mark_eV": -0.2}, "Br 4p": {"electrons_per_atom": 5.7, "centre_eV": -4.12, "lower_mark_eV": -4.9, "upper_mark_eV": -3.1}}, "shares_within_0.3_eV_of_the_valence_band_top_percent": {"P 3p": 41, "N 2p": 34, "Ca 3d": 21, "Br 4p": 2, "the rest": 3}, "shares_within_0.3_eV_of_the_conduction_band_bottom_percent": {"Ca 3d": 90, "N 2p": 1, "Br 4p": 1, "the rest": 8}, "shares_of_the_highest_filled_state_percent": {"P 3p": 43, "N 2p": 33, "Ca 3d": 20, "Br 4p": 2, "the rest": 2}, "shares_of_the_lowest_empty_state_percent": {"Ca 3d": 92, "the rest": 8}}, "structure": {"cell": {"a": 6.699, "b": 11.599, "c": 7.307, "beta": 107.82}, "sites": [["Ca", "4i", 0.3044, 0, 0.8164], ["Ca", "8j", 0.2443, 0.1829, 0.1841], ["P", "2a", 0, 0, 0], ["N", "4g", 0, 0.3334, 0], ["Br", "2d", 0, 0.5, 0.5], ["Br", "4h", 0, 0.164, 0.5]], "relaxed_in": "r²SCAN", "starting_structure": "a calculated one from the Alexandria database"}, "ground_state": {"method": "r²SCAN", "program": "our DFT code", "energy_above_hull_meV_per_atom": 31, "magnetic_order": "none"}, "run_times": {"this_property": ["Our DFT code, r²SCAN single point with density of states, 2 runs (12 atoms, 100 k-points, 800-point k-mesh for the density of states): 28 to 29 s each on 16 vCPUs (Intel Xeon).", "Of these, the runs added for the analysis of the shells (methods run: r²SCAN) used 7.7 vCPU-minutes.", "Of these, the runs added for the analysis of the band edges (methods run: r²SCAN) used 7.5 vCPU-minutes.", "A calculation may also rest on runs that weren't added for it."]}}